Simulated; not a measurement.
{"formula": "Cs2LiGaP2", "space_group": "Ibam", "property": "relaxed structure and formation energy", "method": {"name": "r²SCAN+rVV10", "program": "dft", "known_error": "On layered crystals in our tests, it missed measured formation enthalpies by 0.08 eV per atom and volumes by 1.9% on average. Its competing phases and elements may have used any of our builds. Put on one zero, their energies agreed within 0.13 meV per atom in nine of ten, but about one magnetic run in fifty ended in another state."}, "notes": ["A learned potential took the relaxation's first steps, and DFT finished it. No distortion of lower symmetry was looked for, except any that an order of spins or orbitals brings, so the crystal may be unstable against one.", "The hull is built from a list of measured and predicted phases of these elements, in the same method. Most of those were relaxed by a learned potential and then loosely by DFT, which in a few left the potential's cell as it was.", "Our list of phases has no other structure of this formula, so none was compared.", "The gap in r²SCAN+rVV10 is typically 20 to 30% too narrow, by our tests."], "values": {"formation_energy_eV_per_atom": -0.684, "energy_above_hull_meV_per_atom": 0, "cohesive_energy_eV_per_atom": 2.9, "band_gap_eV": 1.59, "gap_is_direct": false, "least_direct_gap_eV": 1.62, "density_g_per_cm3": 4.19, "volume_Å3_per_atom": 26.69, "magnetic_order": "none", "dimensions_of_bonding": 2, "is_polar": false, "nearest_neighbours_Å": {"Ga–P": 2.44, "Li–P": 2.68, "Cs–P": 3.46}, "neighbours": {"Cs": "6 P (4 at 3.46 to 3.56 and 2 at 4.07 to 4.12 Å), 2 Li at 3.54 Å, 2 Ga at 3.65 Å and 4 Cs (2 at 4.01 and 2 at 4.02 Å)", "Li": "4 P at 2.68 Å [LiP₄ tetrahedron, angles 98 to 123°]", "Ga": "4 P at 2.44 Å [GaP₄ tetrahedron, angles 101 to 117°]", "P": "2 Ga at 2.44 Å, 2 Li at 2.68 Å and 6 Cs (4 at 3.46 to 3.56 and 2 at 4.07 to 4.12 Å)"}, "shortest_distances_of_other_pairs_Å": {"Li–Li": 3.12, "Ga–Ga": 3.12, "Li–Ga": 3.14}, "lowest_mixture_of_other_formulas": [{"formula": "Cs3GaP2", "space_group": "P2_1/c", "share_of_atoms": 0.667, "formation_energy_eV_per_atom": -0.599, "structure_is_from": "the Materials Project"}, {"formula": "Li3GaP2", "space_group": "Cmce", "share_of_atoms": 0.333, "formation_energy_eV_per_atom": -0.738, "structure_is_from": "our own calculations"}], "energy_above_that_mixture_meV_per_atom": -39}, "structure": {"cell": {"a": 6.286, "b": 16.334, "c": 6.238}, "sites": [["Cs", "8j", 0.2289, 0.1733, 0], ["Li", "4a", 0, 0, 0.25], ["Ga", "4b", 0.5, 0, 0.25], ["P", "8j", 0.2194, 0.4222, 0]], "relaxed_in": "r²SCAN+rVV10", "before_relaxation": {"source": "a calculated one, made by putting other elements into a structure from the Materials Project or the Crystallography Open Database and relaxing it with the learned potential PET-OMat", "space_group": "Ibam", "cell": {"a": 6.364, "b": 16.776, "c": 6.368}, "sites": [["Cs", "8j", 0.2317, 0.1676, 0], ["Li", "4a", 0, 0, 0.25], ["Ga", "4b", 0.5, 0, 0.25], ["P", "8j", 0.2189, 0.4238, 0]]}}, "notes_on_the_results": {"notes": ["Through its 4 P, Li shares edges with 2 Li and 2 Ga, and corners with 4 Ga. Through its 4 P, Ga shares edges with 2 Li and 2 Ga, and corners with 4 Li. That count leaves out Cs.", "The strongest bonds, judged by their lengths, form layers, and the shortest contact between those is Cs–Cs at 4.01 Å.", "The formation energy is relative to bcc Cs, bcc Li, α-Ga and black P (measured enthalpies usually start from red P or else from white P, which lies higher).", "The relaxed crystal is itself among the listed phases, one from OQMD.", "No moments survive from a start with parallel spins.", "The band gap is indirect, from the zone-boundary point k = (0, 1, 0) to Γ. The least direct gap lies at Γ. Here k is in the reciprocal axes of the conventional cell."]}, "run_times": {"relaxation_and_ground_state": ["r²SCAN+rVV10 single point, 2 runs (12 atoms): 8 s (32 k-points, spin-polarised) and 8 s (120 k-points) on 4 vCPUs.", "r²SCAN+rVV10 relaxation (12 atoms, 32 k-points, 5 steps): 15 s on 4 vCPUs (AMD EPYC).", "r²SCAN+rVV10 single point with band energies, 2 runs (12 atoms, 32 k-points): 10 s (bands at 47 k-points) and 13 s (bands at 32 k-points) on 4 vCPUs (AMD EPYC).", "Together these used 3.6 vCPU-minutes."]}}